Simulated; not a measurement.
{"formula": "LaZnGa2", "space_group": "Cmcm", "property": "orbital make-up of the electronic states", "method": {"name": "r²SCAN, with Löwdin's projections of the states", "program": "our DFT code", "known_error": "In our tests on 61 crystals, our DFT code and VASP agreed within 0.05 eV on a centre and 1 point on a share nine times in ten, but another choice of orbitals often changes a share by 10 to 60% of itself, and typically moves a centre by 0.1 eV, or by 0.3 for an early metal's d and 0.7 for a metal's p."}, "notes": ["Our DFT code projects the states on free atoms' orbitals, made orthogonal by Löwdin's method, and our own script averages over energy, so counts and shares are approximate.", "A shell's centre is the mean energy of the middle 80% of its filled states, over all its element's atoms, and its marks are the means around their 10% and 90% points. Its count includes its share of the bonds, so a formally empty shell has one too.", "In our tests against measurement (in arXiv:1505.05245 and arXiv:2007.11150), r²SCAN put the d states of Zn and Cd 1.6 to 3.2 eV too high.", "Energies are from the Fermi level, and states are counted down to −12 eV, or −17 for La 5d, Zn 3d, Ga 4s and Ga 4p. A shell may have gaps between its marks, so its centre is a mean and needn't be a level. Weight in a distant band can pull a mark far out, and the centre too.", "Densities of states are of both spins, and are converged to about 5%, except beside narrow peaks and in dips. Those at the Fermi level are averaged over about 0.1 eV, so beside a steep edge they take in its tail.", "The rest of the states lies in shells that aren't named, such as most elements' outer s, or in no orbital, as between the atoms. Most metals' empty p shells aren't projected on, so their neighbours' counts and shares take in part of that weight.", "The d shell of La is wide enough to take in part of the neighbours' states, so its weight in the filled states and at the Fermi level can be too high.", "The f shell of La is empty in the free atom, so its count is mixed in from other states, and its weight in the filled states and at the Fermi level depends much on the projection."], "structure": {"cell": {"a": 4.515, "b": 10.806, "c": 6.862}, "sites": [["La", "4c", 0, 0.1096, 0.25], ["Zn", "4c", 0, 0.8141, 0.25], ["Ga", "8f", 0, 0.3891, 0.0608]], "relaxed_in": "r²SCAN", "starting_structure": "a calculated one from the Alexandria database"}, "values": {"filled_shells": {"La 5d": {"electrons_per_atom": 2.4, "centre_eV": -2.39, "lower_mark_eV": -6.8, "upper_mark_eV": -0.4}, "La 4f": {"electrons_per_atom": 0.2, "centre_eV": -1.57, "lower_mark_eV": -4.8, "upper_mark_eV": -0.2}, "Zn 3d": {"electrons_per_atom": 9.9, "centre_eV": -7.56, "lower_mark_eV": -7.8, "upper_mark_eV": -7.3}, "Ga 4s": {"electrons_per_atom": 1.1, "centre_eV": -6.42, "lower_mark_eV": -8.9, "upper_mark_eV": -2.5}, "Ga 4p": {"electrons_per_atom": 2.3, "centre_eV": -2.72, "lower_mark_eV": -6.8, "upper_mark_eV": -0.7}}, "states_at_the_fermi_level_per_eV_per_atom": 0.38, "mean_states_per_eV_per_atom_in_ranges_from_the_fermi_level": {"−1.5 to 0 eV": 0.48, "−0.3 to 0 eV": 0.38, "0 to 0.3 eV": 0.36, "0 to 1.5 eV": 0.47}, "shares_at_the_fermi_level_percent": {"Ga 4p": 38, "La 5d": 37, "Ga 4s": 8, "La 4f": 7, "Zn 3d": 1, "the rest": 9}, "states_at_the_fermi_level_per_eV_per_atom_of_its_element": {"La 5d": 0.56, "La 4f": 0.11, "Zn 3d": 0.013, "Ga 4s": 0.061, "Ga 4p": 0.29}}, "ground_state": {"method": "r²SCAN", "program": "our DFT code", "energy_above_hull_meV_per_atom": 137, "magnetic_order": "none"}, "notes_on_the_results": {"notes": ["Within 1.5 eV of the Fermi level the density of states, per eV and atom and averaged over about 0.1 eV, is highest (0.76) at the upper end of that range. Within 1.5 eV of the Fermi level it is lowest (0.26) at +0.65 eV."]}, "run_times": {"this_property": ["Our DFT code, r²SCAN single point with density of states (8 atoms, 405 k-points, 2,560-point k-mesh for the density of states): 30 s on 16 vCPUs (Intel Xeon)."]}}